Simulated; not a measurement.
{"formula": "La6Ni4RuAl3Sn", "space_group": "P-6m2", "property": "orbital make-up of the electronic states", "method": {"name": "r²SCAN, with Löwdin's projections of the states", "program": "our DFT code", "known_error": "In our tests on 61 crystals, our DFT code and VASP agreed within 0.05 eV on a centre and 1 point on a share nine times in ten, but another choice of orbitals often changes a share by 10 to 60% of itself, and typically moves a centre by 0.1 eV, or by 0.3 for an early metal's d and 0.7 for a metal's p."}, "notes": ["Our DFT code projects the states on free atoms' orbitals, made orthogonal by Löwdin's method, and our own script averages over energy, so counts and shares are approximate.", "A shell's centre is the mean energy of the middle 80% of its filled states, over all its element's atoms, and its marks are the means around their 10% and 90% points. Its count includes its share of the bonds, so a formally empty shell has one too.", "Energies are from the Fermi level, and states are counted down to −12 eV, or −17 for La 5d, Al 3p, Sn 5s and Sn 5p. A shell may have gaps between its marks, so its centre is a mean and needn't be a level. Weight in a distant band can pull a mark far out, and the centre too.", "Densities of states are of both spins, and are converged to about 5%, except beside narrow peaks and in dips. Those at the Fermi level are averaged over about 0.1 eV, so beside a steep edge they take in its tail.", "The rest of the states lies in shells that aren't named, such as most elements' outer s, or in no orbital, as between the atoms. Most metals' empty p shells aren't projected on, so their neighbours' counts and shares take in part of that weight.", "The d shell of La is wide enough to take in part of the neighbours' states, so its weight in the filled states and at the Fermi level can be too high.", "The f shell of La is empty in the free atom, so its count is mixed in from other states, and its weight in the filled states and at the Fermi level depends much on the projection.", "These states are calculated without spin–orbit coupling, which would split Sn 5p."], "structure": {"cell": {"a": 9.596, "c": 4.275}, "sites": [["La", "3j", 0.8268, 0.1732, 0], ["La", "3k", 0.4591, 0.5409, 0.5], ["Ni", "1a", 0, 0, 0], ["Ni", "3j", 0.1759, 0.8241, 0], ["Ru", "1c", "1/3", "2/3", 0], ["Al", "3k", 0.0947, 0.9053, 0.5], ["Sn", "1f", "2/3", "1/3", 0.5]], "relaxed_in": "r²SCAN", "starting_structure": "a calculated one from the Materials Project"}, "values": {"filled_shells": {"La 5d": {"electrons_per_atom": 2.3, "centre_eV": -1.97, "lower_mark_eV": -4.8, "upper_mark_eV": -0.3}, "La 4f": {"electrons_per_atom": 0.2, "centre_eV": -1.54, "lower_mark_eV": -3.2, "upper_mark_eV": -0.2}, "Ni 3d": {"electrons_per_atom": 8.9, "centre_eV": -1.84, "lower_mark_eV": -2.7, "upper_mark_eV": -0.8}, "Ru 4d": {"electrons_per_atom": 7.4, "centre_eV": -2.12, "lower_mark_eV": -3.1, "upper_mark_eV": -0.7}, "Al 3p": {"electrons_per_atom": 2.3, "centre_eV": -2.57, "lower_mark_eV": -5.9, "upper_mark_eV": -0.4}, "Sn 5s": {"electrons_per_atom": 1.4, "centre_eV": -6.94, "lower_mark_eV": -7.2, "upper_mark_eV": -5.9}, "Sn 5p": {"electrons_per_atom": 3.0, "centre_eV": -1.47, "lower_mark_eV": -2.8, "upper_mark_eV": -0.5}}, "states_at_the_fermi_level_per_eV_per_atom": 0.87, "mean_states_per_eV_per_atom_in_ranges_from_the_fermi_level": {"−1.5 to 0 eV": 0.98, "−0.3 to 0 eV": 0.74, "0 to 0.3 eV": 0.72, "0 to 1.5 eV": 0.83}, "shares_at_the_fermi_level_percent": {"La 5d": 41, "Ni 3d": 19, "Al 3p": 14, "Ru 4d": 5, "Sn 5p": 5, "La 4f": 4, "the rest": 11}, "states_at_the_fermi_level_per_eV_per_atom_of_its_element": {"La 5d": 0.9, "La 4f": 0.091, "Ni 3d": 0.63, "Ru 4d": 0.65, "Al 3p": 0.61, "Sn 5s": 0.008, "Sn 5p": 0.62}}, "ground_state": {"method": "r²SCAN", "program": "our DFT code", "energy_above_hull_meV_per_atom": 36, "magnetic_order": "none"}, "notes_on_the_results": {"notes": ["Within 1.5 eV of the Fermi level the density of states, per eV and atom and averaged over about 0.1 eV, is highest (1.51) at the lower end of that range. Within 1.5 eV of the Fermi level it is lowest (0.63) at +0.70 eV."]}, "run_times": {"this_property": ["Our DFT code, r²SCAN single point with density of states (15 atoms, 200 k-points, 960-point k-mesh for the density of states): 59 s on 16 vCPUs (AMD EPYC)."]}}